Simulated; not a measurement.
{"formula": "Li2SrCrN3", "space_group": "Pbca", "property": "spin–orbit splittings at the band edges", "method": {"name": "r²SCAN with spin–orbit coupling", "program": "dft", "known_error": "In our tests on 11 semiconductors with no atom heavier than tellurium, r²SCAN's split-off energies were typically 5% under the measured ones (in Carrier and Wei, arXiv:cond-mat/0403409), while its gaps are usually too narrow, and its spin splittings have had only one test against measurement (Sakano et al., arXiv:1205.3005)."}, "notes": ["The bands, and so the gap, were made self-consistent with spin–orbit coupling, with no atom moved.", "The crystal has an inversion, which with time reversal keeps every level twofold, so no band's spins are split.", "Coordinates of k are in the reciprocal axes of the conventional cell.", "The remaining notes are on the crystal's structure and ground state.", "The gap in r²SCAN is typically 20 to 30% too narrow, by our tests."], "structure": {"cell": {"a": 7.322, "b": 10.484, "c": 9.086}, "sites": [["Li", "8c", 0.0953, 0.2204, 0.1155], ["Li", "8c", 0.2095, 0.1843, 0.3779], ["Sr", "8c", 0.0833, 0.5827, 0.6904], ["Cr", "8c", 0.1043, 0.5823, 0.0479], ["N", "8c", 0.0723, 0.6548, 0.2165], ["N", "8c", 0.1029, 0.0956, 0.5672], ["N", "8c", 0.2098, 0.1274, 0.9511]], "relaxed_in": "r²SCAN", "starting_structure": "a measured one from the Crystallography Open Database"}, "values": {"r²SCAN_gap_without_the_coupling_eV": 1.2, "r²SCAN_gap_with_the_coupling_eV": 1.2, "valence_top_at": "Γ", "conduction_bottom_at": "near k = (0, 0, 0.17)", "valence_spin_splitting_meV": 0, "valence_spin_splitting_coefficient_α_eV_Å": 0, "conduction_spin_splitting_meV": 0, "conduction_spin_splitting_coefficient_α_eV_Å": 0}, "ground_state": {"method": "r²SCAN", "program": "dft", "energy_above_hull_meV_per_atom": 0, "magnetic_order": "none"}, "notes_on_the_results": {"notes": ["Without the coupling, neither edge is a threefold level that lies clear of the other bands, so no split-off energy is given."]}, "run_times": {"this_property": ["r²SCAN+SOC single point with band energies (56 atoms, 16 k-points, with a search for the band edges over many further k-points): 38 s on 16 vCPUs (AMD EPYC)."]}}